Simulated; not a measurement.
{"formula": "TlClO3", "space_group": "R3m", "property": "Pockels effect", "method": {"name": "r²SCAN perturbation theory for χ⁽²⁾, the Raman tensors, the Born charges and the vibrations at Γ, in a clamped cell at 0 K and at low optical frequency", "program": "The DFT code, with our own scripts for combining those by Veithen, Gonze and Ghosez's formula", "known_error": "In our tests on ten bulk crystals with gaps over 1.5 eV in r²SCAN, a main entry was typically 16% from the measured one and 0.6 to 1.3 times it, but three or four times off against films of AlN and GaN, and other entries were rougher."}, "notes": ["r is in Voigt's notation, with x along a and z along c. Symmetry gives the entries that aren't listed, and all change sign in the inverted crystal.", "Each largest value is over all polarisations of the light and directions of the field. The field's sense, which isn't given, is the one that makes r positive, and its parts' signs follow that.", "A field E changes the refractive index n by −n³rE/2.", "The tests that give the known error had no compound of Tl.", "The values leave out spin–orbit coupling.", "The remaining notes are on the crystal's structure and ground state.", "The gap in r²SCAN is typically 20 to 30% too narrow, by our tests.", "With spin–orbit coupling a gap in r²SCAN is usually too narrow, so it needn't be nearer the real one than the gap without."], "structure": {"cell": {"a": 6.049, "c": 8.096}, "sites": [["Tl", "3a", 0, 0, 0], ["Cl", "3a", 0, 0, 0.4765], ["O", "9b", 0.1321, 0.8679, 0.4059]], "relaxed_in": "r²SCAN", "starting_structure": "a calculated one from the Materials Project"}, "values": {"largest_r_pm_per_V": 10.3, "largest_n3r_pm_per_V": 59.9, "largest_n3r_over_the_permittivity_along_the_field_pm_per_V": 3.7, "of_the_largest_r": {"light_polarised": "at θ = 56° from z and φ = 30° from x", "field": "at θ = 80° from z and φ = 30° from x", "electrons_part_pm_per_V": 1.07, "ions_part_pm_per_V": 9.21, "clamped_permittivity_along_the_field": 17.8, "vibrations_that_give_most": [{"frequency_cm-1": 60, "part_pm_per_V": 8.51, "kinetic_energy": "48% on O, 28% on Tl and 24% on Cl"}]}, "of_the_largest_n3r_over_the_permittivity": {"light_polarised": "at θ = 70° from z and φ = 30° from x", "field": "at θ = 41° from z and φ = 30° from x", "refractive_index": 1.822, "r_pm_per_V": 8.56, "electrons_part_pm_per_V": 0.94, "ions_part_pm_per_V": 7.61, "clamped_permittivity_along_the_field": 14.0, "vibrations_that_give_most": [{"frequency_cm-1": 60, "part_pm_per_V": 5.18, "kinetic_energy": "48% on O, 28% on Tl and 24% on Cl"}, {"frequency_cm-1": 56, "part_pm_per_V": 2.48, "kinetic_energy": "41% on O, 30% on Cl and 29% on Tl"}]}, "r_pm_per_V": {"r51": 7.56, "r13": 4.67, "r22": -4.53, "r33": -4.47}, "electrons_parts_pm_per_V": {"r51": 0.71, "r13": 0.61, "r22": -0.64, "r33": -1.49}, "ions_parts_pm_per_V": {"r51": 6.85, "r13": 4.06, "r22": -3.89, "r33": -2.98}, "refractive_indices_for_light_polarised": {"across c": 1.839, "along c": 1.707}}, "ground_state": {"method": "r²SCAN", "program": "dft", "energy_above_hull_meV_per_atom": 174, "magnetic_order": "none"}, "notes_on_the_results": {"notes": ["The electrons' response keeps r²SCAN's own gap, which is about 4.9 eV on its k-mesh, though a mesh can miss the band edges. The cell is clamped, as above its acoustic resonances, so the part that a piezoelectric strain adds is left out.", "An assumed error of 0.06 eV/Å² in the force constants could change the largest r by about 1.55 pm/V.", "The product n³r is largest for about the same light and field as r.", "An assumed error of 0.06 eV/Å² in the force constants could change the r in the largest n³r over the permittivity by about 1.35 pm/V."]}, "run_times": {"this_property": ["r²SCAN DFPT Raman tensors and χ⁽²⁾ with their ground state (5 atoms, 4×4×4 k-mesh, 5×5×5 k-mesh for the density and further k-points of its own for the field's response): 23 s on 16 vCPUs (Intel Xeon).", "r²SCAN DFPT Γ-point phonons, permittivity and Born charges with their ground state (5 atoms, 108 k-points, further k-points of its own for the field's response): 36 s on 4 vCPUs (Intel Xeon).", "Together these used 8.5 vCPU-minutes."]}}